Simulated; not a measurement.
{"property": "core-level binding energies and their shifts (XPS)", "surface": "amorphous SiO₂ with 4.1 OH per nm²", "species": "TaCl5 (tantalum pentachloride), adsorbed whole. Its Ta is bonded to 1 O of the surface. It accepts 1 hydrogen bond.", "structure_from": "r²SCAN+rVV10 in our DFT code relaxed it, after a search with a learned potential. It's the lowest structure found in which the adsorbate stays whole, and its reactions, which may lead lower, weren't searched for. In that functional it lies at -1.22 eV from the clean slab and the free adsorbate.", "series": ["Core levels after adsorption of compounds of Ta on amorphous SiO₂ with 4.1 OH per nm², changing the ligands", "Core levels after adsorption of the compounds MCl5 on amorphous SiO₂ with 4.1 OH per nm², changing the central atom M", "Core levels after adsorption of TaCl5 on hydroxylated amorphous oxides, changing the oxide", "Core levels after adsorption of TaCl5 on hydroxylated SiO₂, changing its form and face", "Core levels after adsorption of TaCl5 on the metals, nitrides and oxides that meet in selective deposition, changing the surface", "Core levels after adsorption of TaCl5 on amorphous SiO₂, changing how the surface is ended"], "slab": "The slab was cut from a glass that the learned potential PET-MAD-S 1.6 quenched from the melt, and that r²SCAN+rVV10 relaxed to zero stress. Its lower part is held, and the cut bonds there are capped with H or OH. That potential chose which silanols to condense, and annealed the top, and r²SCAN+rVV10 then chose among several forms. Here its cell has 60 O, 29 Si, 12 H, Ta and 5 Cl in all, on 1.45 nm², which makes 0.69 of the added species per nm². This is one patch of 1.5 nm² of one glass, whose sites differ from each other and from other patches'. It has strained small rings, and hollows about 5 Å deep. The clean face is metastable, as a rearranged form of a slab of 101 atoms lies about 1.6 eV lower in r²SCAN+rVV10.", "definition": "A binding energy is the energy that takes one electron out of that atom's core shell, with the other electrons relaxed and the nuclei held, as in the main line of an X-ray photoelectron spectrum (XPS). It counts from the clean face's vacuum level, with the substrate's own lines held where they are on the clean face, as spectra are aligned in practice. A measured spectrum counts from the sample's Fermi level, and so lies several eV lower, so it's the distances between the lines here, the substrate's included, that compare with one. A shift is this line less the other, so that a positive one is a higher binding energy. Its initial-state part is the change in the depth of the shell's Kohn–Sham level without a hole, and its final-state part is the rest, which is negative where the hole is better screened. Satellites, multiplets and vibrations are left out.", "method": "Plane-wave PAW DFT in VASP 6.6.1, in r²SCAN, HSE06 and PBEsol, all on that one structure, with a cutoff of 450 eV, real-space projectors, Gaussian smearing of 0.05 eV, the Γ point, and the Coulomb kernel cut off across the vacuum. The PAW files are O, Si_GW, H, Ta_pv and Cl_GW. Each energy is the difference of two self-consistent total energies, with and without the hole (ΔSCF). The hole is spherical and has no spin, and the rest of the core is frozen. The runs have no spin. The electron leaves the slab. Our own classical correction turns the thin slab, with a hole in every cell, into a thick solid with one hole. It treats the hole as a charge in a layered dielectric (after Komsa and Pasquarello, Phys. Rev. Lett. 110, 095505, 2013), whose permittivity is the slab's own answer to a field in r²SCAN. With a hole the bands' fillings are held, with few or no empty bands, so VASP's warnings of too few bands and of their order are expected. The energy is minimised until a step gains under 3 meV, or for at most 16 steps (twice, if those still gain over 30), in PBEsol from the ground state's orbitals, and then in each other functional from the last one's. That aims at the state which grows out of the ground state, though where the hole pulls an empty level down, electrons can drift into it. Charges are Bader's, from critic2, and count the hole's own. They're only a rough guide to a shift, since a hole makes its atom's basin swell, and the border between two atoms of one element moves easily. So a species' gain of Bader electrons overstates what the hole draws from the slab, most of all where its atom is bonded to the surface. A bond here is a distance within about 0.4 Å of the sum of two covalent radii.", "scale": "The calculation gives only differences, so each functional is made to match one measured line of each element, which no shift depends on: Ta 4f7/2 at 21.6 eV from the Fermi level in tantalum (as given by the X-Ray Data Booklet), with HSE06 made to match r²SCAN on TaCl5 gas instead; Cl 2p3/2 at 207.39 eV in HCl gas (as given by Beach, 1985); O 1s at 539.9 eV in H2O gas (as given by Ozaki et al., 2016); Si 2p3/2 at 107.1 eV in SiH4 gas (our estimate from the 107.3 eV that Ozaki et al., 2016 give for Si 2p, which we take for the doublet's centre). ", "known_errors": "Our lab check was on OH, water and small molecules on oxides, half of them on TiO₂. r²SCAN missed 14 measured shifts between two lines of one element in one sample by 0.30 eV on average, or 11% of their mean size (HSE06 by 0.31 eV and PBEsol by 0.29 eV), and by 1.1 at most, and had the right sign in 14 of the 14 of 0.2 eV or more. It missed 4 distances between lines of unlike elements by 0.34 eV on average, or 0.16% (HSE06 by 0.26 eV and PBEsol by 0.53 eV), and by 0.5 at most. That met our own marks. It had no case like this one, with such a species on this sort of substrate, so these values' errors may be larger. A transition metal's own line in a compound is less sure: r²SCAN missed 6 measured shifts of Ti, Cr, Fe and Co between gases by 0.45 eV on average, or 18% (HSE06 by 0.30 eV). The scale of Ta is set in a metallic crystal, and carries over to other materials less well. On such scales r²SCAN's binding energies of gases were off from measurements by -0.1 to +0.1 eV for Sn, -1.2 to -0.3 eV for Ti, -1.1 to -0.3 eV for Cr, +0.3 to +0.4 eV for Fe and +0.2 to +0.9 eV for Co (at most 0.3%), and no other element was tested. A distance between such a line and another element's has that error too, and shifts between like compounds should be surer. On the molecules by which we chose the PAW files, r²SCAN's shifts differed on average from those of all-electron PySCF, whose whole core relaxes, by 0.19 eV for Ta (6%; 3 molecules; 0.07 eV in the final-state part alone), 0.09 eV for Cl (3%; 7 molecules; 0.03 eV in the final-state part alone), 0.03 eV for O (2%; 8 molecules; 0.05 eV in the final-state part alone) and 0.18 eV for Si (7%; 6 molecules; 0.11 eV in the final-state part alone). In tests on a few insulators and semiconductors, a line moved by 0.03 eV on average and 0.16 at most with the holes twice as far apart, at the same coverage (21 holes, in PBEsol); by 0.03 eV on average and 0.10 at most with a thicker slab (9 holes, in PBEsol); by 0.01 eV on average and 0.08 at most with a finer k-mesh (15 holes, in PBEsol); by 0.03 eV on average and 0.13 at most with a cutoff of 600 eV and exact projectors (9 holes, in r²SCAN). Between our thin slabs of one compound, the distance of the substrate's own lines from each other varies by up to about 0.4 eV (0.7 in SrTiO₃). No shift of a surface species from a free molecule was checked against measurements, and such a one also has the error of the face's vacuum level. The lines are for this coverage, and include the field of the species in the other cells. In three PBEsol tests outside metals, a quarter of the coverage moved a line by 0.14 to 0.37 eV, or 14 to 27% of the species' change to the vacuum level. A line also depends on its structure: bonds 0.02 Å shorter moved one molecule's Hf 4f by 0.22 eV.", "substrate": {"about": "Its own lines are of a hole on one atom near the clean slab's middle, which is only 5 Å under its outermost atoms, moved by their initial-state shifts to the mean of that element's atoms there.", "binding_energy_eV": {"Si 2p3/2": {"r²SCAN": 108.86, "HSE06": 108.91, "PBEsol": 108.59}, "O 1s": {"r²SCAN": 538.2, "HSE06": 538.17, "PBEsol": 538.16}}, "standard_deviation_of_those_atoms'_levels_in_r²SCAN_eV": {"Si": 0.18, "O": 0.16}, "electronic_permittivity_in_the_slab's_middle_in_r²SCAN": 2.3, "change_of_the_vacuum_level_from_the_clean_face's_in_r²SCAN_eV": 0.41}, "lines": [{"line": "Ta 4f7/2", "atom": "Ta1", "which_is": "Ta in TaCl5, bonded to 5 Cl, and to O of the surface", "atoms_like_it_with_itself": 1, "bond_lengths_ang": {"Cl": [2.26, 2.3, 2.32, 2.33, 2.41], "surface O": [2.24]}, "height_over_the_clean_face's_outermost_heavy_atom_ang": 2.1, "binding_energy_eV": {"r²SCAN": 32.87, "HSE06": 32.91, "PBEsol": 32.21}, "shifts": [{"from": "free TaCl5's Ta bonded to 5 Cl", "eV": {"r²SCAN": -0.98, "HSE06": -0.93, "PBEsol": -1.04}, "initial-state_part_in_r²SCAN_eV": -0.32, "final-state_part_in_r²SCAN_eV": -0.66}], "in_r²SCAN": {"bader_charge_without_and_with_the_hole_e": [2.58, 2.3], "species'_gain_of_bader_electrons_with_the_hole": 0.13, "correction_for_the_hole's_images_already_included_eV": 2.59}}, {"line": "Cl 2p3/2", "atom": "Cl2", "which_is": "Cl in TaCl5, bonded to Ta", "atoms_like_it_with_itself": 4, "bond_lengths_ang": {"Ta": [2.33]}, "height_over_the_clean_face's_outermost_heavy_atom_ang": 1.6, "binding_energy_eV": {"r²SCAN": 204.52, "HSE06": 204.55, "PBEsol": 204.49}, "shifts": [{"from": "free TaCl5's Cl bonded to Ta (the mean of 5 such atoms, at 205.97 eV in r²SCAN, which lie from 205.54 to 206.26)", "eV": {"r²SCAN": -1.45, "HSE06": -1.45, "PBEsol": -1.47}, "initial-state_part_in_r²SCAN_eV": -0.8, "final-state_part_in_r²SCAN_eV": -0.65}], "in_r²SCAN": {"bader_charge_without_and_with_the_hole_e": [-0.54, 0.09], "species'_gain_of_bader_electrons_with_the_hole": 0.07, "range_of_the_like_atoms'_initial-state_shifts_from_this_one_eV": [-0.08, 0.12], "correction_for_the_hole's_images_already_included_eV": 2.56}}, {"line": "Cl 2p3/2", "atom": "Cl3", "which_is": "Cl in TaCl5, bonded to Ta", "atoms_like_it_with_itself": 1, "bond_lengths_ang": {"Ta": [2.26]}, "height_over_the_clean_face's_outermost_heavy_atom_ang": 4.4, "binding_energy_eV": {"r²SCAN": 205.06, "HSE06": 205.11, "PBEsol": 205.01}, "shifts": [{"from": "free TaCl5's Cl bonded to Ta (the mean of 5 such atoms, at 205.97 eV in r²SCAN, which lie from 205.54 to 206.26)", "eV": {"r²SCAN": -0.91, "HSE06": -0.89, "PBEsol": -0.96}, "initial-state_part_in_r²SCAN_eV": -0.29, "final-state_part_in_r²SCAN_eV": -0.62}], "in_r²SCAN": {"bader_charge_without_and_with_the_hole_e": [-0.47, 0.13], "species'_gain_of_bader_electrons_with_the_hole": 0.1, "correction_for_the_hole's_images_already_included_eV": 2.66}}, {"line": "O 1s", "atom": "O4", "which_is": "surface O bonded to H and Si, and to Ta of the species", "atoms_like_it_with_itself": 1, "bond_lengths_ang": {"H": [1.02], "Si": [1.65], "species Ta": [2.24]}, "hydrogen_bonds": ["donated to O, 1.51 Å from the H"], "height_over_the_clean_face's_outermost_heavy_atom_ang": -0.1, "binding_energy_eV": {"r²SCAN": 538.7, "HSE06": 538.72, "PBEsol": 538.62}, "shifts": [{"from": "the substrate's own line", "eV": {"r²SCAN": 0.49, "HSE06": 0.55, "PBEsol": 0.46}, "initial-state_part_in_r²SCAN_eV": 0.67, "final-state_part_in_r²SCAN_eV": -0.18}], "in_r²SCAN": {"bader_charge_without_and_with_the_hole_e": [-1.51, -0.9], "correction_for_the_hole's_images_already_included_eV": 2.44}}], "agreement_of_the_functionals": {"shifts_whose_sign_they_agree_on": 4, "shifts_whose_sign_they_disagree_on": 0, "their_mean_span": "0.07 eV, or 8% of the shifts' mean size"}, "clean_face's_top_atoms'_binding_energies_in_r²SCAN_eV": ["O bonded to H and Si, 0.0 Å deep: 537.80", "O bonded to H and Si, 0.4 Å deep: 538.92", "O bonded to 2 Si, 2.8 Å deep: 538.15"], "structure": {"about": "In Å, with z along the outward normal. The atoms with lines are numbered, and the rest of the species and the slab's nearest atoms follow.", "cell_ang": [[12.048, 0.0, 0.0], [-0.184, 12.041, 0.0], [0.0, 0.0, 25.0]], "atoms": ["Ta1 0.00 0.00 0.00", "Cl2 0.51 -2.20 -0.56", "Cl3 0.29 -0.27 2.23", "O4 -0.15 0.36 -2.20", "Cl -0.40 2.28 0.09", "Cl -2.25 -0.47 -0.10", "Cl 2.31 0.52 -0.45", "H 0.18 1.29 -2.43", "Si -0.09 -0.63 -3.52", "H 3.39 -1.10 -1.78", "O 0.98 2.50 -2.86", "O -0.36 0.33 -4.81", "O -1.26 -1.72 -3.39", "O 1.28 -1.48 -3.57", "H 1.82 2.41 -2.38", "O 3.71 -1.68 -2.49", "H 4.38 2.71 -1.83", "O 3.68 2.89 -2.46", "O -0.16 -4.24 -3.44"]}, "run_times": ["the ground state of a slab in VASP, in PBEsol and then r²SCAN and then HSE06, with its answer to a field (107 atoms): 1,037 s on 16 vCPUs (AMD EPYC).", "a core hole of a slab in VASP, in PBEsol and then r²SCAN and then HSE06, 4 runs (107 atoms): 438 to 879 s each on 16 vCPUs (AMD EPYC, Intel Xeon)."]}